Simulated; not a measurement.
{"formula": "Zr9Mo4B", "space_group": "P6_3/mmc", "property": "optical response and colour of a metal", "method": {"name": "r²SCAN", "program": "dft", "known_error": "In our tests on 21 metals, its reflectance near 633 nm missed the measured one by 4 percentage points in the median, but by 19 to 28 in copper, TiN and AuAl₂, and in an earlier test by 38 in VN."}, "notes": ["The spectrum is that of independent particles, without local fields or spin–orbit coupling. The free electrons' damping isn't calculated, but taken as 0.1 eV. The transitions between bands are smeared by 0.1 eV, and their lifetimes, which would smooth peaks and dips, are left out.", "A reflectance is a flat surface's at normal incidence, and the colour is that of its mirror reflection in daylight. They and ε are means over polarisations. The film is free-standing and has that mean ε, and the sunlight is AM1.5G. The sphere is far smaller than the wavelength, and a value for a range is a mean over photon energy.", "The lowest plasmon is taken as the first energy at which ε₁ rises through zero with an ε₂ under 2, or under 5 if that zero is sharp. The strongest peak of energy loss can lie far higher. Over 8 eV ε₁ often grazes zero, so the plasmon can be many eV wide, and another zero could have counted. Its energy hasn't been tested against measurement."], "structure": {"cell": {"a": 8.635, "c": 8.569}, "sites": [["Zr", "6h", 0.5399, 0.0798, 0.25], ["Zr", "12k", 0.2032, 0.4064, 0.0558], ["Mo", "2a", 0, 0, 0], ["Mo", "6h", 0.8907, 0.7814, 0.25], ["B", "2c", "1/3", "2/3", 0.25]], "relaxed_in": "r²SCAN", "starting_structure": "a calculated one from the Materials Project"}, "values": {"unscreened_plasma_energy_of_free_electrons_eV": 1.91, "least_unscreened_plasma_energy_over_polarisations_eV": 1.68, "polarisation_of_plasmon_and_onset": "along c", "lowest_plasmon_eV": 10.1, "interband_onset_eV": null, "reflectance_percent": {"450 nm": 59, "550 nm": 59, "633 nm": 59, "650 nm": 59}, "permittivity_at_633_nm": {"ε1": 1.5, "ε2": 30}, "interband_ε2": {"0.5 eV": 96, "0.75 eV": 66, "1 eV": 50, "1.25 eV": 40, "1.5 eV": 37, "2 eV": 30, "3 eV": 20, "5 eV": 10}, "colour_CIELAB": {"L*": 81, "a*": 0, "b*": 0, "C*": 1}, "sunlight_absorbed_by_an_opaque_piece_percent": 38, "daylight_through_a_10_nm_film_percent": 15, "width_of_hyperbolic_range_eV": 0.0, "absorption_of_a_small_sphere_in_water_um2_per_um3": {"400 to 700 nm": 11, "700 to 1350 nm": 3.8}, "mean_interband_ε2_from_800_to_2500_nm": 54}, "ground_state": {"method": "r²SCAN", "program": "dft", "energy_above_hull_meV_per_atom": 35, "magnetic_order": "none"}, "notes_on_the_results": {"notes": ["The free electrons' plasma energy is 1.91 eV (1.7 across c and 2.3 along c). The plasmon is given for light polarised along c, where the crystal conducts best. That polarisation's ε₁ first rises through zero at 0.49 eV, but with an ε₂ of 96 that is too damped to count as a plasmon. The lowest zero that is sharp, or has little loss, is the plasmon at 10.10 eV.", "For light polarised along c, the ε₂ of the transitions between bands is already over 1 at 0.3 eV, the lowest energy that is looked at, so no onset is given. A clear window, in which it stays under 1 just above the plasmon, is looked for only where the plasmon lies under 5 eV.", "At 633 nm, depending on the polarisation, it reflects 60% across c and 58% along c, a contrast of 2 points.", "The absorption of a small sphere of it in water has no strong, clear peak between 0.5 and 5 eV, but rises to 52 μm² per μm³ by 5 eV. The sphere's plasmon needs ε₁ near −3.5 and a small ε₂.", "From 1.95 eV to 2.72 eV, ε₁ is negative for one polarisation and positive for another, and that is the widest of several such stretches. But to count as hyperbolic it has to be larger in size than ε₂ in both, and no such range is 0.05 eV wide. Within that stretch it comes nearest at 2.13 eV, where ε is −1.8 + 28i across c and 2.2 + 31i along c."]}, "run_times": {"this_property": ["r²SCAN single point with independent-particle optics (28 atoms, 5×5×5 k-mesh, 289 empty bands): 98 min on 16 vCPUs (AMD EPYC)."]}}